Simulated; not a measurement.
{"formula": "Sc2CoCuIn4", "space_group": "Amm2", "property": "altermagnetism and spin splitting", "method": {"name": "r²SCAN", "program": "dft", "known_error": "Its classing of a given order agreed with a second analysis for all 137 antiferromagnets in our tests, so it is as sure as the calculated order and structure."}, "notes": ["The remaining notes are on the crystal's structure and ground state.", "r²SCAN puts the magnetic metals Cr, Fe and Co too low in energy beside many of their compounds, so one that has been made can seem unstable, most of all where that element is among its competing phases."], "caution": "The crystal's structure or ground state is in some doubt; see the notes after the results.", "values": {"is_altermagnet": false, "largest_spin_moment_within_a_sphere_μB": 0.81}, "structure": {"cell": {"a": 7.207, "b": 4.215, "c": 10.156}, "sites": [["Sc", "2a", 0, 0, 0], ["Sc", "2b", 0.5, 0, 0.1378], ["Co", "2a", 0, 0, 0.2747], ["Cu", "2b", 0.5, 0, 0.8556], ["In", "4c", 0.2007, 0, 0.7058], ["In", "4c", 0.2945, 0, 0.4263]], "relaxed_in": "r²SCAN", "starting_structure": "a calculated one from the Open Quantum Materials Database"}, "ground_state": {"method": "r²SCAN", "program": "dft", "energy_above_hull_meV_per_atom": 72, "magnetic_order": "antiferromagnetic"}, "notes_on_the_results": {"notes": ["In the calculated order, spins are opposed in all of the Co–Co pairs at 4.22 Å and in half at 5.50 Å. The real crystal's pattern can be another.", "It isn't an altermagnet, since a translation takes one spin's atoms to the other's, which makes the two spins' bands the same at every k-point. None of the orders that were searched is one.", "The remaining notes are on the crystal's structure and ground state.", "Only some starts reach its moments, and DFT often gives such a metal moments that the real one lacks, so this one's may not be real."]}}